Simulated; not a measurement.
{"formula": "K2GeCl4F2", "space_group": "C2/m", "property": "electric field gradients and quadrupole couplings", "method": {"name": "r²SCAN", "program": "dft", "known_error": "In our tests on 74 crystals, 83 quadrupole couplings of various elements lay typically 10% from the measured ones, and within 25% four times in five, though small ones can be far off."}, "notes": ["The gradients are for atoms at rest. Vzz is the tensor's principal value of largest size. A coupling is the size of eQVzz/h, for the isotope's tabulated quadrupole moment Q (Stone, IAEA, INDC(NDS)-0833, 2021).", "The remaining notes are on the crystal's structure and ground state.", "The gap of a halide in r²SCAN is typically 25 to 35% too narrow, by our tests."], "values": {"sites": {"K": {"Vzz_1e21_V_per_m2": -0.86, "asymmetry": 0.76, "isotope": "39K", "quadrupole_coupling_size_MHz": 1.25, "highest_NQR_line_MHz": 0.684}, "Ge": {"Vzz_1e21_V_per_m2": -4.98, "asymmetry": 0.01, "isotope": "73Ge", "quadrupole_coupling_size_MHz": 23.6, "highest_NQR_line_MHz": 3.93}, "Cl": {"Vzz_1e21_V_per_m2": 17.1, "asymmetry": 0.01, "Vzz_axis": "towards a neighbouring Ge", "isotope": "35Cl", "quadrupole_coupling_size_MHz": 33.8, "highest_NQR_line_MHz": 16.9}, "F": {"Vzz_1e21_V_per_m2": 15.4, "asymmetry": 0.01}}}, "structure": {"cell": {"a": 11.123, "b": 6.87, "c": 6.834, "beta": 126.86}, "sites": [["K", "4i", 0.25, 0, 0.7931], ["Ge", "2a", 0, 0, 0], ["Cl", "8j", 0.0304, 0.237, 0.265], ["F", "4i", 0.1986, 0, 0.1437]], "relaxed_in": "r²SCAN", "starting_structure": "a calculated one, made by putting other elements into a structure from the Materials Project or the Crystallography Open Database and relaxing it with the learned potential PET-OMat"}, "ground_state": {"method": "r²SCAN", "program": "dft", "energy_above_hull_meV_per_atom": 25, "magnetic_order": "none"}, "notes_on_the_results": {"notes": ["Among the atoms of Cl, Vzz lies along 2 different directions.", "By Löwdin's projections, Cl's p orbital along the axis of Vzz holds 1.61 electrons, and the two across it 1.94 each on average. These counts move charge from anions to cations, so they compare only between sites with like neighbours, and to about 0.03 electron. In our tests such counts followed large changes of a gradient, but not always those of about 10%."]}, "run_times": {"this_property": ["r²SCAN single point with electric field gradients (9 atoms, 192 k-points): 19 s on 4 vCPUs (Intel Xeon).", "r²SCAN single point (9 atoms, 192 k-points): 27 s on 4 vCPUs (Intel Xeon).", "Together these used 3.1 vCPU-minutes."]}}